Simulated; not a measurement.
{"formula": "Ca5SnTe6", "space_group": "C2/m", "property": "Seebeck coefficient against doping and temperature", "of": {"carriers": "holes"}, "method": {"name": "Boltzmann equation at a constant relaxation time, on HSE06's bands with spin–orbit coupling, as our own script fitted them to its levels and r²SCAN's", "program": "The DFT code and BoltzTraP2 26.3.1", "known_error": "In our only tests with gaps over 1 eV in r²SCAN, on three oxides and TiCoSb, whose gaps reach 2.2 eV, it fell short of all 14 measured coefficients, typically by a third."}, "notes": ["BoltzTraP2 interpolated the bands from 459 k-points that symmetry leaves distinct, and misses further points near the edges by about 2 meV.", "Each mass is that of one parabolic band with as many holes and the same conductivity or Seebeck coefficient.", "The values without an axis are for grains of all orientations side by side. In so low a symmetry the axes are the conductivity's principal ones, which are found anew at each doping and temperature.", "While one sign of carrier conducts, the coefficient depends on how the relaxation time changes with energy, and not on its length. The second set of values has scattering in proportion to the density of states, which in doped crystals missed measurements by more, nearly always falling short, and sometimes had the wrong sign.", "The highest power factor is sought among the dopings of 10¹⁷ to 10²¹ per cm³ that give the coefficient the carriers' own sign, and leave the Fermi level within 0.5 eV of the gap.", "Doping only moves the Fermi level in the static crystal's bands, which is crude at 10²¹ per cm³. Phonon drag and polarons are left out, and whether the crystal can be so doped or so heated isn't calculated.", "The remaining notes are on the crystal's structure and ground state.", "The gap in r²SCAN+rVV10 is typically 20 to 30% too narrow, by our tests."], "values": {"net_doping_per_cm3": [1e+18, 1e+19, 1e+20, 1e+21], "seebeck_coefficient_microvolt_per_K": {"300 K": [608, 411, 226, 83], "600 K": [706, 508, 312, 127], "900 K": [744, 545, 348, 151]}, "seebeck_coefficient_with_scattering_by_density_of_states_microvolt_per_K": {"300 K": [523, 327, 149, 74], "600 K": [653, 455, 265, 114], "900 K": [715, 517, 322, 145]}, "seebeck_coefficient_by_axis_microvolt_per_K": {"best conducting": {"300 K": [591, 394, 209, 80], "600 K": [696, 498, 303, 125], "900 K": [739, 541, 344, 150]}, "second": {"300 K": [620, 423, 238, 86], "600 K": [712, 514, 317, 126], "900 K": [744, 545, 347, 147]}, "third": {"300 K": [622, 426, 240, 82], "600 K": [713, 515, 318, 132], "900 K": [750, 551, 353, 158]}}, "conductivity_over_relaxation_time_1e18_per_ohm_m_s": {"300 K": [0.018, 0.18, 1.7, 14], "600 K": [0.015, 0.15, 1.5, 13], "900 K": [0.013, 0.13, 1.3, 12]}, "conductivity_over_relaxation_time_by_axis_1e18_per_ohm_m_s": {"best conducting": {"300 K": [0.024, 0.24, 2.2, 15], "600 K": [0.018, 0.17, 1.7, 15], "900 K": [0.015, 0.15, 1.5, 14]}, "second": {"300 K": [0.017, 0.17, 1.7, 15], "600 K": [0.015, 0.15, 1.5, 14], "900 K": [0.014, 0.14, 1.4, 13]}, "third": {"300 K": [0.013, 0.13, 1.2, 11], "600 K": [0.012, 0.12, 1.1, 11], "900 K": [0.011, 0.11, 1.1, 10]}}, "fermi_level_below_the_valence_band_top_eV": {"300 K": [-0.12, -0.06, 0.01, 0.12], "600 K": [-0.3, -0.18, -0.05, 0.11], "900 K": [-0.5, -0.32, -0.13, 0.08]}, "conductivity_mass_in_electron_masses": {"300 K": [1.6, 1.6, 1.7, 2.1], "600 K": [1.9, 1.9, 1.9, 2.1], "900 K": [2.1, 2.1, 2.1, 2.3]}, "seebeck_mass_in_electron_masses": {"300 K": [2.4, 2.4, 2.6, 2.9], "600 K": [2.6, 2.6, 2.6, 2.4], "900 K": [2.3, 2.3, 2.3, 2.1]}, "highest_power_factor_over_relaxation_time_1e10_W_per_m_K2_s": {"300 K": 11, "600 K": 23, "900 K": 29}, "doping_at_that_power_factor_per_cm3": {"300 K": 4e+20, "600 K": 6e+20, "900 K": 7e+20}, "seebeck_coefficient_at_that_power_factor_microvolt_per_K": {"300 K": 132, "600 K": 166, "900 K": 181}, "gap_of_these_bands_eV": 2.22}, "structure": {"cell": {"a": 7.788, "b": 13.488, "c": 7.787, "beta": 109.47}, "sites": [["Ca", "2a", 0, 0, 0], ["Ca", "4g", 0, 0.3348, 0], ["Ca", "4h", 0, 0.1671, 0.5], ["Sn", "2d", 0, 0.5, 0.5], ["Te", "4i", 0.2492, 0, 0.7496], ["Te", "8j", 0.2495, 0.1669, 0.2494]], "relaxed_in": "r²SCAN+rVV10", "starting_structure": "a calculated one from the Alexandria database"}, "ground_state": {"method": "r²SCAN+rVV10", "program": "dft", "energy_above_hull_meV_per_atom": 19, "magnetic_order": "none"}, "notes_on_the_results": {"notes": ["The bands are r²SCAN's, corrected by a fit to HSE06's own levels at 36 k-points. Near the edges the fit misses a point that is left out of it by about 3 meV, on average.", "The bands have a gap of 2.22 eV, against a gap of 1.91 eV in r²SCAN with spin–orbit coupling.", "Within 0.3 eV of their top, the valence bands have maxima at a point near k = (0.23, 0, 0.21) (2 valleys). Here k is in the reciprocal axes of the conventional cell. Valleys with a barrier of under 15 meV between them count as one."]}, "run_times": {"this_property": ["r²SCAN single point (12 atoms, 3×3×3 k-mesh): 11 s on 4 vCPUs (AMD EPYC).", "r²SCAN single point (12 atoms, 5×5×5 k-mesh): 9 s on 16 vCPUs (AMD EPYC).", "r²SCAN single point with band energies, 2 runs (12 atoms, 3×3×3 k-mesh): 11 s (bands at 51 k-points) and 14 s (bands at 82 k-points) on 16 vCPUs (AMD EPYC).", "r²SCAN single point with band energies (12 atoms, 3×3×3 k-mesh, bands at 11 k-points): 17 s on 4 vCPUs (AMD EPYC).", "r²SCAN+SOC single point with band energies, 10 runs (12 atoms, 3×3×3 k-mesh): from 16 s (bands at 6 k-points) to 1.7 min (bands at 87 k-points) on 16 vCPUs, summing to 8.2 min.", "Gaussian-process model of a hybrid's correction to the bands, 3 runs: 2 s each on 4 vCPUs (AMD EPYC), summing to 6 s.", "HSE06+SOC single point with band energies, 3 runs (12 atoms, 12 k-points, light settings): from 65 s (bands at 12 k-points) to 2.0 min (bands at 9 k-points) on 32 vCPUs, summing to 5.0 min.", "BoltzTraP2, band interpolation and Boltzmann transport (12 atoms, 11 bands, 459 irreducible k-points): 6 s on 4 vCPUs (AMD EPYC).", "BoltzTraP2, band interpolation and search for valleys (12 atoms, 11 bands, 459 irreducible k-points): 4 s on 4 vCPUs (AMD EPYC).", "Together these used 5.1 vCPU-hours."]}}